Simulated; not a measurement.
{"formula": "Rb2CuCl4", "space_group": "Cmce", "property": "the elastic constants, and the bulk, shear and Young's moduli, in a hybrid", "method": {"name": "small strains in a hybrid, starting from the crystal as relaxed in HSEsol", "program": "dft", "run_in": "HSEsol", "as_run": ["The DFT code strained the relaxed crystal in HSEsol. Its stresses aren't corrected for its coarse k-mesh, since we make no such correction for a magnetic insulator."], "in_general": "The crystal is strained slightly along each independent direction, in the hybrid that relaxed it and its own magnetic order. Each cell's atoms are relaxed on a coarse k-mesh, and r²SCAN's change of stress on a fine one corrects for that, except in a magnetic or correlated insulator, or where a strain nearly closes r²SCAN's gap. The moduli are Hill's means at 0 K. The DFT code relaxes the crystal and each strained cell's atoms, and gives the stresses. Our own scripts combine them and fit the constants."}, "notes": ["The DFT code strained the relaxed crystal in HSEsol. Its stresses aren't corrected for its coarse k-mesh, since we make no such correction for a magnetic insulator."], "values": {"bulk_modulus_in_GPa": 18, "shear_modulus_in_GPa": 9, "Young's_modulus_in_GPa": 23}, "structure": {"cell": {"a": 15.441, "b": 7.116, "c": 7.116}, "sites": [["Rb", "8d", 0.3617, 0, 0], ["Cu", "4a", 0, 0, 0], ["Cl", "8d", 0.1504, 0, 0], ["Cl", "8f", 0, 0.2235, 0.2234]], "relaxed_in": "HSEsol", "starting_structure": "a measured one from the Crystallography Open Database"}, "notes_on_the_results": {"notes": ["Elastic constants in GPa (atoms relaxed under strains of about 1%, x along a and y in the plane of a and b): C₁₁ = 42.7, C₁₂ = 11.1, C₁₃ = 11.1, C₂₂ = 28.4, C₂₃ = 11.1, C₃₃ = 28.4, C₄₄ = 14.5, C₅₅ = 5.7, C₆₆ = 5.7.", "A polycrystal, by Hill's mean: bulk modulus 18.2 GPa, shear modulus 8.9 GPa, Young's modulus 22.9 GPa, Poisson's ratio 0.29."]}, "run_times": {"this_calculation": ["HSEsol relaxation in a fixed cell for the elastic constants, 7 runs (14 atoms, 3×3×3 k-mesh, spin-polarised): from 5.5 min (3 steps) to 14 min (6 steps) on 16 vCPUs, summing to 66 min."]}}